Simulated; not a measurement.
{"formula": "SrAu2O4", "space_group": "I4_1/a", "property": "band gap under pressure", "method": {"name": "r²SCAN, from cells of slightly less and more volume with the shape and atoms relaxed, at 0 K", "program": "dft", "known_error": "In our tests of r²SCAN on nine mostly stiff crystals without moments, the gap's dE/d ln V was on average 1.0 eV from the measured one and its dE/dP 7 meV per GPa, though a soft crystal's error per GPa can be many times that."}, "notes": ["The slopes leave out spin–orbit coupling, which can change them.", "The remaining notes are on the crystal's structure and ground state.", "In our tests on compounds of Rh, Ir, Pd, Pt or Au with oxygen or a halogen, the gap in r²SCAN was typically 30 to 50% narrower than HSE06's, which may itself be too wide.", "With spin–orbit coupling a gap in r²SCAN is usually too narrow, so it needn't be nearer the real one than the gap without."], "structure": {"origin_choice": 2, "cell": {"a": 6.213, "c": 10.188}, "sites": [["Sr", "4a", 0, 0.25, 0.125], ["Au", "8d", 0, 0, 0.5], ["O", "16f", 0.151, 0.4692, 0.3268]], "relaxed_in": "r²SCAN", "starting_structure": "a measured one from the Crystallography Open Database"}, "values": {"gap_slope_with_pressure_meV_per_GPa": 14.7, "gap_slope_with_log_volume_eV": -1.54, "least_direct_gap_slope_with_log_volume_eV": -1.82, "hydrostatic_bulk_modulus_GPa": 105}, "ground_state": {"method": "r²SCAN", "program": "dft", "energy_above_hull_meV_per_atom": 0, "band_gap_eV": 1.95, "band_gap_with_spin_orbit_eV": 1.84, "magnetic_order": "none"}, "notes_on_the_results": {"notes": ["With 2% less and more volume (steps of 0.02 in ln V), and the shape and atoms relaxed, the pressure changes by +2.20 and −1.99 GPa, which is a bulk modulus of 105 GPa. Each 1% of volume changes a by 0.44% and c by 0.13%.", "The r²SCAN gap changes by +31 meV when squeezed and by −31 meV when stretched, so dE/d ln V is −1.54 eV and dE/dP is 14.7 meV per GPa.", "The least direct gap changes by +36 meV when squeezed and by −37 meV when stretched, so its dE/d ln V is −1.82 eV and its dE/dP is 17.4 meV per GPa."]}, "run_times": {"this_property": ["r²SCAN relaxation in a fixed cell, 5 runs (14 atoms, 200 k-points): from 7 s (1 step) to 9 s (3 steps) on 16 vCPUs (AMD EPYC), summing to 40 s.", "r²SCAN single point with band energies, 3 runs (14 atoms, 4×4×4 k-mesh, bands at 47 k-points): 13 to 16 s each on 4 vCPUs (AMD EPYC), summing to 45 s.", "Together these used 14 vCPU-minutes."]}}